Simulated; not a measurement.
{"formula": "CaAcZn2", "space_group": "Fm-3m", "property": "plasma frequency and Fermi velocity", "method": {"name": "r²SCAN", "program": "The DFT code and BoltzTraP2 26.3.1", "known_error": "In our tests on 28 metals, its plasma frequencies missed the measured ones by 13% in the median and were mostly too high, most of all in the magnets Fe and FeSn, at 1.7 and 2.6 times the measured."}, "notes": ["BoltzTraP2 interpolated the bands from 413 irreducible k-points. The sums over the Fermi surface are at 300 K, without spin–orbit coupling. The plasma frequency is Drude's, unscreened. All electrons are taken to have one mean free path λ, which isn't calculated. Correlations that make electrons heavier are left out."], "values": {"plasma_frequency_eV": 4.76, "rms_fermi_velocity_1e5_m_per_s": 6.16, "resistivity_times_mean_free_path_1e-16_ohm_m2": 14.2}, "structure": {"cell": {"a": 7.595}, "sites": [["Ca", "4a", 0, 0, 0], ["Ac", "4b", 0.5, 0.5, 0.5], ["Zn", "8c", 0.25, 0.25, 0.25]], "relaxed_in": "r²SCAN", "starting_structure": "a calculated one from the Materials Project"}, "ground_state": {"method": "r²SCAN", "program": "dft", "energy_above_hull_meV_per_atom": 0, "magnetic_order": "none"}, "notes_on_the_results": {"notes": ["On their own k-mesh, these sums have 0.63 states per eV and atom at the Fermi level."]}, "run_times": {"this_property": ["r²SCAN single point with band energies, 7 runs (4 atoms, 432 k-points): from 3 s (bands at 35 k-points) to 10 s (bands at 320 k-points) on 4 vCPUs (AMD EPYC), summing to 49 s.", "BoltzTraP2, band interpolation and Boltzmann transport, 4 runs (4 atoms, 3 bands): from 8 s (72 irreducible k-points) to 11 s (165 irreducible k-points) on 4 vCPUs (AMD EPYC), summing to 38 s.", "Together these used 5.8 vCPU-minutes."]}}